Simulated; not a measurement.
{"formula": "BaTeO4", "space_group": "I4_1/a", "property": "band gap under pressure", "method": {"name": "r²SCAN, from cells of slightly less and more volume with the shape and atoms relaxed, at 0 K", "program": "dft", "known_error": "In our tests of r²SCAN on nine mostly stiff crystals without moments, the gap's dE/d ln V was on average 1.0 eV from the measured one and its dE/dP 7 meV per GPa, though a soft crystal's error per GPa can be many times that."}, "notes": ["The slopes leave out spin–orbit coupling, which can change them.", "The remaining notes are on the crystal's structure and ground state.", "The gap in r²SCAN is typically 20 to 30% too narrow, by our tests."], "structure": {"origin_choice": 2, "cell": {"a": 5.698, "c": 12.598}, "sites": [["Ba", "4a", 0, 0.25, 0.125], ["Te", "4b", 0, 0.25, 0.625], ["O", "16f", 0.1354, 0.0192, 0.7044]], "relaxed_in": "r²SCAN", "starting_structure": "a calculated one from the Open Quantum Materials Database"}, "values": {"gap_slope_with_pressure_meV_per_GPa": 23.8, "gap_slope_with_log_volume_eV": -1.47, "least_direct_gap_slope_with_log_volume_eV": -1.47, "hydrostatic_bulk_modulus_GPa": 61.8}, "ground_state": {"method": "r²SCAN", "program": "dft", "energy_above_hull_meV_per_atom": 56, "band_gap_eV": 3.42, "band_gap_with_spin_orbit_eV": 3.42, "magnetic_order": "none"}, "notes_on_the_results": {"notes": ["With 2% less and more volume (steps of 0.02 in ln V), and the shape and atoms relaxed, the pressure changes by +1.29 and −1.18 GPa, which is a bulk modulus of 61.8 GPa. Each 1% of volume changes a by 0.26% and c by 0.48%.", "The r²SCAN gap changes by +29 meV when squeezed and by −30 meV when stretched, so dE/d ln V is −1.47 eV and dE/dP is 23.8 meV per GPa.", "The gap stays direct, so the least direct gap has nearly the same slope.", "The remaining notes are on the crystal's structure and ground state.", "The crystal lies 56 meV per atom above another structure of this formula, one from the Materials Project in space group Pbcn."]}, "run_times": {"this_property": ["r²SCAN relaxation in a fixed cell, 5 runs (12 atoms, 200 k-points): from 6 s to 11 s (both of those: 1 step) on 16 vCPUs (Intel Xeon), summing to 44 s.", "r²SCAN single point with band energies, 3 runs (12 atoms, 4×4×4 k-mesh, bands at 44 k-points): 12 to 13 s each on 4 vCPUs (Intel Xeon), summing to 38 s.", "Together these used 14 vCPU-minutes."]}}